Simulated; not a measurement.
{"formula": "Mg6TiO8", "space_group": "Fm-3m", "property": "Seebeck coefficient against doping and temperature", "of": {"carriers": "holes"}, "method": {"name": "Boltzmann equation at a constant relaxation time, on r²SCAN's bands with spin–orbit coupling", "program": "The DFT code and BoltzTraP2 26.3.1"}, "notes": ["BoltzTraP2 interpolated the bands from 68 k-points that symmetry leaves distinct, and misses further points near the edges by about 1 meV.", "Each mass is that of one parabolic band with as many holes and the same conductivity or Seebeck coefficient.", "While one sign of carrier conducts, the coefficient depends on how the relaxation time changes with energy, and not on its length. The second set of values has scattering in proportion to the density of states, which in doped crystals missed measurements by more, nearly always falling short, and sometimes had the wrong sign.", "Doping only moves the Fermi level in the static crystal's bands, which is crude at 10²¹ per cm³. Phonon drag and polarons are left out, and whether the crystal can be so doped or so heated isn't calculated.", "The remaining notes are on the crystal's structure and ground state.", "In a wide-gap oxide of Ti, V, Nb, Ta, Mo or W, the gap in r²SCAN is typically 0 to 15% below the measured edge of absorption, by our tests."], "caution": "Some of these results are doubtful; see the notes after them.", "structure": {"cell": {"a": 8.427}, "sites": [["Mg", "24d", 0, 0.25, 0.25], ["Ti", "4a", 0, 0, 0], ["O", "8c", 0.25, 0.25, 0.25], ["O", "24e", 0.2319, 0, 0]], "relaxed_in": "r²SCAN", "starting_structure": "a calculated one, made by putting other elements into a structure from the Materials Project or the Crystallography Open Database and relaxing it with the learned potential PET-OMat"}, "values": {"net_doping_per_cm3": [1e+18, 1e+19, 1e+20, 1e+21], "seebeck_coefficient_microvolt_per_K": {"300 K": [792, 594, 396, 203], "600 K": [855, 657, 458, 260], "900 K": [880, 682, 483, 284]}, "seebeck_coefficient_with_scattering_by_density_of_states_microvolt_per_K": {"300 K": [764, 565, 368, 177], "600 K": [845, 647, 449, 254], "900 K": [891, 693, 494, 298]}, "conductivity_over_relaxation_time_1e18_per_ohm_m_s": {"300 K": [0.0084, 0.084, 0.84, 8.2], "600 K": [0.0077, 0.077, 0.77, 7.6], "900 K": [0.007, 0.07, 0.7, 6.9]}, "fermi_level_below_the_valence_band_top_eV": {"300 K": [-0.18, -0.12, -0.06, 0.01], "600 K": [-0.41, -0.29, -0.17, -0.04], "900 K": [-0.65, -0.47, -0.29, -0.1]}, "conductivity_mass_in_electron_masses": {"300 K": [3.4, 3.4, 3.4, 3.4], "600 K": [3.7, 3.7, 3.7, 3.7], "900 K": [4.0, 4.0, 4.0, 4.1]}, "seebeck_mass_in_electron_masses": {"300 K": [10, 10, 10, 9.9], "600 K": [8.2, 8.2, 8.2, 8.0], "900 K": [6.7, 6.7, 6.6, 6.4]}, "highest_power_factor_over_relaxation_time_1e10_W_per_m_K2_s": {"300 K": 34, "600 K": 51, "900 K": 56}, "doping_at_that_power_factor_per_cm3": {"300 K": 1e+21, "600 K": 1e+21, "900 K": 1e+21}, "seebeck_coefficient_at_that_power_factor_microvolt_per_K": {"300 K": 203, "600 K": 260, "900 K": 284}, "gap_of_these_bands_eV": 4.13}, "ground_state": {"method": "r²SCAN", "program": "dft", "energy_above_hull_meV_per_atom": 32, "magnetic_order": "none"}, "notes_on_the_results": {"notes": ["The bands have a gap of 4.13 eV, against a gap of 4.13 eV without spin–orbit coupling.", "Within 0.3 eV of their top, the valence bands have maxima at Γ (one valley, shared by 2 bands) and at Γ (one valley, 0.05 eV lower).", "The highest power factor is sought among the dopings of 10¹⁷ to 10²¹ per cm³ that give the coefficient the carriers' own sign, and leave the Fermi level within 0.5 eV of the gap. At 300, 600 and 900 K it is still rising at one of those limits."], "on_the_method": {"known_error": "In our only tests with gaps over 1 eV in r²SCAN, on three oxides and TiCoSb, whose gaps reach 2.2 eV, it fell short of all 14 measured coefficients, typically by a third."}}, "run_times": {"this_property": ["r²SCAN+SOC single point with band energies, 2 runs (15 atoms, 4×4×4 k-mesh): 8 s (bands at 20 k-points) and 17 s (bands at 84 k-points) on 16 vCPUs (AMD EPYC).", "BoltzTraP2, band interpolation and Boltzmann transport (15 atoms, 15 bands, 68 irreducible k-points): 8 s on 4 vCPUs (AMD EPYC).", "BoltzTraP2, band interpolation and search for valleys (15 atoms, 15 bands, 68 irreducible k-points): 3 s on 4 vCPUs (AMD EPYC).", "Together these used 7.4 vCPU-minutes."]}}